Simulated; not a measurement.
{"formula": "MnS2", "space_group": "Pa-3", "property": "the thermal expansion, the Grüneisen parameter, and the volume and bulk modulus when warm", "method": {"name": "quasi-harmonic phonons, starting from the crystal as relaxed in r²SCAN", "program": "dft", "settings": {"functional": "PBEsol", "axes": false}, "run_in": "PBEsol", "in_general": "Phonons at a few wavevectors are calculated with the crystal pulled and pushed, after relaxing it in the chosen functional. Grüneisen's relation gives the expansion, at the volume of 0 K. Further anharmonicity and magnetic disorder are left out. For 50 simple crystals at 300 K, PBEsol and r²SCAN were typically 5–10% off measurement, and one time in ten a quarter off (Adachi, 2009; Corruccini and Gniewek, 1961; others). The DFT code gives the forces and stresses. Our own scripts take the compliance and the phonons by finite differences, and sum over the modes. Learned potentials, on structures that they relaxed, usually guide the choice of wavevectors and swelling."}, "values": {"mean_linear_thermal_expansion_at_300_K_by_PBEsol_in_10⁻⁶/K": null, "mean_linear_thermal_expansion_from_300_to_1000_K_by_PBEsol_in_10⁻⁶/K": null, "mean_Grüneisen_parameter_at_300_K_by_PBEsol": null, "thermal_pressure_coefficient_at_300_K_by_PBEsol_in_MPa/K": null, "Reuss_bulk_modulus_at_300_K_by_PBEsol_in_GPa": null, "heat_capacity_at_constant_pressure_at_300_K_by_PBEsol_in_J/(K·mol_of_atoms)": null, "volume_at_300_K_with_vibrations_by_PBEsol_in_Å³_per_atom": null, "mean_linear_thermal_expansion_at_300_K_in_the_full_quasi-harmonic_approximation_by_PBEsol_in_10⁻⁶/K": null, "share_of_the_positive_part_of_the_expansion_at_300_K_that_modes_with_a_negative_Grüneisen_parameter_cancel_by_PBEsol_in_%": null}, "structure": {"cell": {"a": 6.057}, "sites": [["Mn", "4a", 0, 0, 0], ["S", "8c", 0.4004, 0.4004, 0.4004]], "relaxed_in": "r²SCAN", "starting_structure": "a measured one from the Crystallography Open Database"}, "notes_on_the_results": {"notes": ["Thermal expansion, quasi-harmonic to first order, in the DFT code with PBEsol, after relaxing the crystal again in that method, to 13.46 Å³ per atom (27% less than in r²SCAN). There it has lost its gap, so it is in another electronic state. Its largest moment there is 1.18 μB, where r²SCAN gave 4.28. The expansion isn't settled, since that state's volume is 27% smaller than the ground state's, so its expansion would be another crystal's.", "Structure in PBEsol: {\"group\": \"Pa-3\", \"cell\": {\"a\": 5.446}, \"sites\": [[\"Mn\", \"4a\", 0, 0, 0], [\"S\", \"8c\", 0.3796, 0.3796, 0.3796]]} Neighbours: Mn has 6 S at 2.27 Å [MnS₆ octahedron, angles 85 to 95°]. S has 3 Mn at 2.27 Å and 1 S at 2.27 Å. The shortest Mn–Mn distance is 3.85 Å."]}, "run_times": {"this_calculation": ["PBEsol single point (24 atoms, 24 k-points, spin-polarised): 12 s on 4 vCPUs (AMD EPYC).", "PBEsol single point (24 atoms, 294 k-points, spin-polarised): 41 s on 16 vCPUs (Intel Xeon).", "PBEsol relaxation, 2 runs (24 atoms, spin-polarised): 26 s (144 k-points, 3 steps) and 65 s (48 k-points, 10 steps) on 16 vCPUs (AMD EPYC).", "Together these used 36 vCPU-minutes."]}}